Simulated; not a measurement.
{"step": "Me-amd* → CH3CNCH3* + CH3N*", "abbreviations": {"Me-amd": "N,N'-dimethylacetamidinate, C4H9N2"}, "face": "NiAl(100)", "about": "Part of a network of reactions for the thermal atomic layer deposition of NiAl on itself. The slab was cut from the crystal at rev-vdW-DF2's lattice (a = 2.881 Å), and is 8.6 Å thick, with its lowest 57% of atoms held and Al outermost. In rev-vdW-DF2 its surface energy is 26% above that of the lowest face that was tried, (110), at chemical potentials midway between those of the film's equilibria with its two neighbouring solids. In rev-vdW-DF2's tests of this slab with Cl, CO and an adatom, a finer k-mesh than the energies' moved an energy of adsorption by up to 0.02 eV (1.4%), a wider cell (where the site was the same) by 0.007 eV (0.4%), and more held layers by 0.03 eV (1.9%), where the percentages are of those energies' mean size.", "method": "Plane-wave PAW DFT in our DFT code. rev-vdW-DF2 made the structures and vibrations, from starts that learned potentials proposed, and r²SCAN+rVV10, optB88-vdW and RPBE are single points on those structures. optB88-vdW is close kin to rev-vdW-DF2, so their agreement shows little, and RPBE has no dispersion, so it binds large fragments too weakly. A star marks what is adsorbed. Each fragment is alone in its cell on a clean face, where a film that grows is crowded and rough. Energies are electronic, with no zero-point energy unless they say so. The slab is Al48Ni36, with its lowest 48 atoms held, in a cell of 1.00 nm² by 25 Å, with a dipole correction. Its k-mesh is 2×2 shifted for structures and 3×3 shifted for energies, which are extrapolated from a Gaussian smearing of 0.2 eV. Each energy had a search for lower electronic states. rev-vdW-DF2's also tested for a magnet, and the other methods have spin only where it found one. Wavenumbers are with the slab held still, so by the reduced mass the stretch of a bond to one of its atoms is too low, by up to about half where that atom is much the lighter. Reactants and products are each at their lowest found, and apart, from runs that aren't among those timed here. Atoms count as bonded within 1.22 times the sum of their covalent radii plus 0.1 Å, and hollows of different stacking aren't told apart.", "search": "The learned potential PET-MAD began 18 scans and 40 guesses with the bonds half made, and refined the lowest, which it also tried at 24 other places. Another learned potential climbed from 32 copies of the lowest tops. DFT tried 1 of the lowest paths, and a lower one may exist. Moves between sites and conformers are taken to be faster than the step. One calculator jumped between all these structures, which is the likely cause of any warning on its trajectory's energy.", "known_errors": ["Against 15 barriers of small molecules on Ru, Rh, Ir and NiAl, derived from measurements (three are those of functionals that match molecular beams, one of them RPBE), the mean absolute error was 0.41 eV (46% of the mean size) in rev-vdW-DF2, 0.50 (55%) in r²SCAN+rVV10, 0.35 (39%) in optB88-vdW and 0.16 (18%) in RPBE. On average rev-vdW-DF2 put the 7 from the gas 0.56 eV (77%) too low, the 5 splittings on the surface 0.29 eV (31%) too low and the 3 recombinations 0.28 eV (22%) too high. In rev-vdW-DF2, 29 differences between them of over 0.2 eV (0.87 on average) were 58% off, and 86% had the right sign. So rev-vdW-DF2 missed our pass mark (0.2 eV and 25%, with differences under 50% off and 85% right in sign). RPBE met it. Trends between faces are barely tested. No measured case had a halogen, a precursor or a large ligand, or was on Mo or a silicide.", "A random 162 steps were searched again on PET-MAD alone, about three times as hard and from another seed. In rev-vdW-DF2 its top was over 0.1 eV lower (about 14% of a typical barrier) in 24, and that much higher in 11. Only 10 of the lower ones were converged saddles that lead to the products, and those were at most 0.5 eV lower.", "As a test of the program alone, VASP made r²SCAN+rVV10 single points on the same structures for 1099 steps of smaller fragments without spin. Its barriers differed from our DFT code's by a mean 0.004 eV (0.6% of their mean size), and by at most 0.03."], "outcome": "The top is a saddle that was converged on DFT's forces, with a negative curvature along its mode. DFT relaxations from its two sides gave the structures before and after it. Those could stop at 0.05 eV/Å, so either may be a shelf and no true minimum.", "top_above_the_reactants_eV": {"rev-vdW-DF2": 0.28, "r²SCAN+rVV10": 0.25, "optB88-vdW": 0.26, "RPBE": 0.2, "range": "0.08 eV, 32% of their mean size (0.03 eV without RPBE)"}, "reaction_energy_eV": {"rev-vdW-DF2": -0.27, "r²SCAN+rVV10": -0.2, "optB88-vdW": -0.37, "RPBE": -0.44, "range": "0.24 eV, 75% of their mean size (0.17 eV without RPBE)", "signs": "agree"}, "rates": {"about": "By transition-state theory, at kT/h over the highest in free energy of the top and the two sides, with no tunnelling, diffusion or count of equivalent paths. Where two fragments meet, a constant is per site, and is to be multiplied by both coverages. The adsorbate's atoms vibrate harmonically on a rigid slab, with imaginary modes and those under 50 cm⁻¹ raised to that, which understates the entropy of what is loosely bound.", "°C": [200, 300, 400], "forward": {"rev-vdW-DF2_zero_point_change_to_the_top_eV": -0.06, "rev-vdW-DF2_prefactor_over_the_top_at_300_°C_per_s": "2.0e+13", "log10_rate_constant_per_s": {"rev-vdW-DF2": [10.9, 11.4, 11.7], "r²SCAN+rVV10": [11.2, 11.6, 11.9], "optB88-vdW": [11.1, 11.5, 11.8], "RPBE": [11.7, 12.1, 12.3], "range": [0.8, 0.7, 0.6], "range_without_RPBE": [0.3, 0.2, 0.2]}}, "backward": {"rev-vdW-DF2_zero_point_change_to_the_top_eV": 0.01, "rev-vdW-DF2_prefactor_over_the_top_at_300_°C_per_s": "6.1e+12", "log10_rate_constant_per_s": {"rev-vdW-DF2": [6.8, 7.9, 8.6], "r²SCAN+rVV10": [7.9, 8.7, 9.3], "optB88-vdW": [5.9, 7.1, 8.0], "RPBE": [5.9, 7.1, 7.9], "range": [2.0, 1.6, 1.4], "range_without_RPBE": [2.0, 1.6, 1.3]}}}, "in_rev-vdW-DF2": {"apart": {"Me-amd*": "N to 2 Al (×2); C to 1 Al", "CH3CNCH3*": "C to 2 Al; N to 2 Al", "CH3N*": "N to 3 Al"}, "along_the_path": {"before": {"eV_against_the_top_on_the_structures_mesh": -0.15, "parting_N5–C6_Å": 1.56, "bonded": "N to 2 Al; C to 1 Al; N to 1 Al"}, "top": {"eV_against_the_top_on_the_structures_mesh": 0.0, "parting_N5–C6_Å": 1.98, "bonded": "N to 2 Al; C to 1 Al; N to 1 Al"}, "after": {"eV_against_the_top_on_the_structures_mesh": -0.29, "parting_N5–C6_Å": 2.98, "bonded": "N to 2 Al; C to 1 Al; N to 1 Al"}}, "at_the_top": {"bonds_to_the_slab_Å": {"N5–Al(s)": [1.91, 1.97], "C6–Al(s)": [2.08], "N11–Al(s)": [1.87]}, "own_bonds_Å": {"C1–N5": 1.47, "C6–C7": 1.51, "C6–N11": 1.37, "N11–C12": 1.46}, "bader_charge_e": -2.36, "bader_charges_e": {"C1": 0.31, "N5": -1.55, "C6": -0.02, "C7": 0.02, "N11": -1.4, "C12": 0.33}, "work_function_eV": {"clean": 4.22, "with_it": 3.7}, "largest_move_of_a_slab_atom_Å": 0.21, "wavenumbers_cm-1": "274i 86 121 128 142 178 210 235 257 263 287 322 360 372 453 531 664 879 977 1004 1030 1070 1076 1097 1103 1168 1260 1342 1382 1398 1419 1419 1432 1436 1444 1450 2838 2891 2919 2926 2947 2963 2974 2983 3001", "structure_Å": "C1 0.00 0.00 2.65; H2 0.21 0.84 3.33; H3 -0.59 -0.75 3.20; H4 0.97 -0.48 2.40; N5 -0.68 0.45 1.43; C6 -2.41 1.33 1.79; C7 -2.84 0.69 3.08; H8 -3.84 1.08 3.33; H9 -2.93 -0.40 2.98; H10 -2.18 0.90 3.94; N11 -2.15 2.68 1.78; C12 -1.67 3.36 2.98; H13 -1.54 4.43 2.75; H14 -2.39 3.28 3.81; H15 -0.69 2.99 3.33; Al(s) 0.30 1.49 0.07; Al(s) -1.10 -0.76 0.01; Al(s) -3.45 0.84 0.06; Al(s) -1.99 3.26 0.01"}}, "run_times": ["a search for a fragment's poses with the learned potential PET-MAD (99 atoms): 547 s on 16 vCPUs (Intel Xeon).", "a search for a step's saddles with the learned potential PET-MAD (99 atoms): 916 s on 16 vCPUs (AMD EPYC).", "rev-vdW-DF2 search for a saddle and its ends in our DFT code, with the learned potential PET-MAD choosing the steps (99 atoms): 359 s on 16 vCPUs (AMD EPYC).", "rev-vdW-DF2 relaxation of a slab in our DFT code (84 atoms): 53 s on 16 vCPUs (Intel Xeon).", "rev-vdW-DF2 single point on a slab in our DFT code, with a search for lower electronic states, 3 runs (84 to 99 atoms): 25 to 516 s each on 16 vCPUs (AMD EPYC, Intel Xeon).", "r²SCAN+rVV10 single point on a slab in our DFT code, with a search for lower electronic states, 2 runs (84 to 99 atoms): 139 to 214 s each on 16 vCPUs (AMD EPYC, Intel Xeon).", "optB88-vdW single point on a slab in our DFT code, with a search for lower electronic states, 2 runs (84 to 99 atoms): 37 to 50 s each on 16 vCPUs (AMD EPYC).", "RPBE single point on a slab in our DFT code, with a search for lower electronic states, 2 runs (84 to 99 atoms): 58 to 95 s each on 16 vCPUs (Intel Xeon).", "searches for saddles and their ends with a learned potential, and not DFT (99 atoms): 20 s on one shared H100.", "rev-vdW-DF2 force constants of an adsorbate by finite differences in our DFT code, 3 runs (99 atoms): 408 to 460 s each on 16 vCPUs (AMD EPYC, Intel Xeon)."]}